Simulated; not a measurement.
{"formula": "Cs3KNa2Bi2", "space_group": "P3m1", "property": "spin–orbit splittings at the band edges", "method": {"name": "r²SCAN with spin–orbit coupling", "program": "dft", "known_error": "In our tests on 11 semiconductors with no atom heavier than tellurium, r²SCAN's split-off energies were typically 5% under the measured ones (in Carrier and Wei, arXiv:cond-mat/0403409), while its gaps are usually too narrow, and its spin splittings have had only one test against measurement (Sakano et al., arXiv:1205.3005)."}, "notes": ["The bands, and so the gap, were made self-consistent with spin–orbit coupling, with no atom moved.", "The remaining notes are on the crystal's structure and ground state.", "Without spin–orbit coupling, the gap in r²SCAN+rVV10 of a compound of Pb, Bi or Po can be far wider than the real one, as it is in PbTe and Bi₂Te₃.", "With spin–orbit coupling a gap in r²SCAN+rVV10 is usually too narrow, so it needn't be nearer the real one than the gap without."], "caution": "Some of these results are doubtful; see the notes after them.", "values": {"r²SCAN_gap_without_the_coupling_eV": 0.49, "r²SCAN_gap_with_the_coupling_eV": 0.06, "valence_top_at": "Γ", "conduction_bottom_at": "Γ", "valence_spin_splitting_meV": 0, "valence_spin_splitting_coefficient_α_eV_Å": "under 0.05", "conduction_spin_splitting_meV": 0, "conduction_spin_splitting_coefficient_α_eV_Å": 0.06}, "structure": {"cell": {"a": 5.819, "c": 12.228}, "sites": [["Cs", "1a", 0, 0, 0], ["Cs", "1a", 0, 0, 0.3305], ["Cs", "1b", "1/3", "2/3", 0.5056], ["K", "1b", "1/3", "2/3", 0.8288], ["Na", "1c", "2/3", "1/3", 0.1606], ["Na", "1c", "2/3", "1/3", 0.6844], ["Bi", "1a", 0, 0, 0.6768], ["Bi", "1b", "1/3", "2/3", 0.1618]], "relaxed_in": "r²SCAN+rVV10", "starting_structure": "a calculated one from the Open Quantum Materials Database"}, "ground_state": {"method": "r²SCAN+rVV10", "program": "dft", "energy_above_hull_meV_per_atom": 16, "magnetic_order": "none"}, "notes_on_the_results": {"notes": ["In so narrow a gap the coupling may have inverted the bands, which this calculation doesn't check.", "Without the coupling, neither edge is a threefold level that lies clear of the other bands, so no split-off energy is given.", "Spins at the valence edge: the band's two branches lie within 1 meV of each other. Near Γ they have no splitting that is linear in k, or one with a coefficient under 0.05 eV Å.", "Spins at the conduction edge: the band's two branches lie within 1 meV of each other. Near Γ they part by 2αk, with a linear coefficient α of 0.06 eV Å across [0 0 1] and next to nothing along it. The spins circle round the point at right angles to k, in Rashba's pattern. Their component along any one axis makes up at most 50% of their squared length, with each direction of k weighted by its splitting squared. Rashba's pattern makes up 100% of the spins' squared length, with the same weights."]}, "run_times": {"this_property": ["r²SCAN single point, 2 runs (8 atoms): 13 s (36 k-points) and 22 s (144 k-points) on 4 vCPUs (Intel Xeon).", "r²SCAN single point with band energies (8 atoms, 81 k-points, bands at 76 k-points): 19 s on 16 vCPUs (Intel Xeon).", "r²SCAN single point with band energies (8 atoms, 81 k-points, bands at 4 k-points): 19 s on 4 vCPUs (Intel Xeon).", "r²SCAN+SOC single point with band energies (8 atoms, 75 k-points, with a search for the band edges over many further k-points): 44 s on 16 vCPUs (Intel Xeon).", "Together these used 20 vCPU-minutes."]}}